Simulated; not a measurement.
{"material": "amorphous Nd₀.₆Ga₀.₄O₀.₉₁N₀.₃₉ on InP", "family": "amorphous insulators on silicon, germanium and other cubic channels", "design": {"channel": "InP", "host": "Nd", "guest": "Ga", "share": 0.4, "nitrogen": 0.3}, "what": "band alignment of amorphous Nd₀.₆Ga₀.₄O₀.₉₁N₀.₃₉ and InP(001), as the mean of 10 stacks", "method": "A stack is periodic, with two abrupt interfaces on InP(001), and has no native oxide, interlayer, hydrogen or fixed charge. Both of the channel's faces end in In. The insulator has just enough extra anions to take the electrons of the faces' cut bonds. The insulator was melted and quenched between the faces by the learned potential PET-MAD, with every mass set to 25 u, under restraints that keep the channel whole, its back bonds free of anions, the anions apart and the film unpolarised. Then r²SCAN relaxed it for up to about eight steps at one k-point, with the channel's inner planes held, and lined up the two sides by the potentials at their atoms. The insulator's edges are medians over 6 cells of the glass alone, which PET-MAD quenched and r²SCAN relaxed. They are from PBE0 with 1/ε∞ of exact exchange, in one snapshot of PET-MAD's zero-point and 300 K vibrations. The channel's edges are HSE06's at r²SCAN's lattice, with the valence edge raised as spin–orbit coupling raises r²SCAN's. The code is our DFT code, but for the channel's lattice and spin–orbit shift and the glass's ε∞, which are VASP's. The optical permittivity is from r²SCAN in VASP.", "check_against_measurements": {"summary": "This method failed its check, against internal photoemission from one group on 12 channels and photoemission from seven groups on silicon. Between channels, a change in the insulator's conduction edge over the channel's valence edge was 0.68 eV off (root mean square), where 0.5 was allowed and predicting no change gives 0.70. A change of insulator was 0.69 eV off for electrons, against 0.64, and 0.87 for holes, against 0.92. Without silica, both were about twice as far off as predicting no change. Against internal photoemission, the conduction edges of insulators other than silica lay 0.5 eV too low on silicon, on average, and 0.5 eV too high on germanium. Barriers for holes were 0.7 eV too high on average, and Al₂O₃'s and HfO₂'s on silicon 0.9 to 2.3 eV too high. Nine of the alloy channels weren't compared, SiGe among them. The channel's gap, which the barrier for electrons subtracts, is unchecked, as are the density, the permittivity and the bonds.", "properties": {}}, "known_limit": "Where our DFT code holds a lanthanide's 4f shell in the core, it uses pslibrary's PAW files with an added f projector. That projector was set by agreement with VASP, so a repeat in VASP isn't wholly independent.", "caveats": ["The potential feels no long-range field, and it sets where the ions near the interface end up, and so the interface's dipole. Melting eight pairs again in r²SCAN moved their mean barriers by up to 0.7 eV, and the standard errors leave that out.", "A stack has a gap if r²SCAN gives it over 0.3 eV at its one k-point. The others are averaged in, and the mean is unsound if they are the majority.", "The learned potential treated Nd as La. DFT has Nd with its 4f shell in the core, so the edges leave out any 4f levels.", "By our own rule, a cell is partly crystallised if its cations' strongest Bragg peak is over half a perfect crystal's. Glassy ones have 0.15 to 0.4 of it, and some lie between.", "The hybrid's gaps of these glasses can miss those of real films by about 2 eV either way. Silica's is 9.9 eV against a measured 8.9 (Afanas'ev and Stesmans, 2000)."], "percent_of_stacks_with_a_gap": 70.0, "channel_gap_ev": 1.329, "values": {"electron_barrier_ev": 1.635, "hole_barrier_ev": 0.602, "insulator_gap_ev": 3.566, "density_g_cm3": 6.269, "optical_permittivity": 4.637}, "standard_errors_of_sampling": {"electron_barrier_ev": 0.156, "hole_barrier_ev": 0.141, "insulator_gap_ev": 0.111, "density_g_cm3": 0.036, "optical_permittivity": 0.04}, "standard_deviation_between_stacks_ev": 0.403, "with_the_glass_edges_from": {"r2scan": {"electron_barrier_ev": 1.272, "hole_barrier_ev": -0.048}, "hse06": {"electron_barrier_ev": 1.549, "hole_barrier_ev": 0.478}, "dielectric_dependent_pbe0_at_rest": {"electron_barrier_ev": 1.777, "hole_barrier_ev": 0.705}}, "partly_crystallised_but_counted_with_the_rest": {"stacks": "0 of 10", "cells_of_the_glass": "0 of 6"}, "definitions": "The barrier for holes is the channel's valence edge less the insulator's, and that for electrons is the insulator's conduction edge less the channel's. By our own rule, the glass's valence edge passes over one filled level for every 20 anions, which in oxides usually puts it 0.2 to 0.7 eV under the highest, and with nitrogen can put it further. Its conduction edge passes over up to as many empty levels that are spread over fewer than ten atoms.", "run_times": ["r²SCAN and HSE06 on the channel's crystal in our DFT code (8 atoms): 28 s on 16 vCPUs (AMD EPYC).", "melt, quench and vibrations of the glass with PET-MAD, 6 runs (104 atoms): 2,461 to 2,676 s each on 4 vCPUs (AMD EPYC).", "r²SCAN relaxation of the glass in our DFT code, 6 runs (104 atoms): 137 to 1,265 s each on 16 vCPUs (AMD EPYC, Intel Xeon).", "levels of the glass in our DFT code, once with HSE06 and twice with dielectric-dependent PBE0, 6 runs (104 atoms): 295 to 627 s each on 16 vCPUs (AMD EPYC, Intel Xeon).", "melt and quench of the insulator on the channel with PET-MAD, 10 runs (248 atoms): 745 to 1,504 s each on 16 vCPUs (AMD EPYC, Intel Xeon).", "r²SCAN relaxation of the stack in our DFT code, 10 runs (248 atoms): 373 to 934 s each on 16 vCPUs (AMD EPYC, Intel Xeon)."]}